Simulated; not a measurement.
{"formula": "Ba4SrAl5Ge", "space_group": "P-6m2", "property": "plasma frequency and Fermi velocity", "method": {"name": "r²SCAN", "program": "The DFT code and BoltzTraP2 26.3.1", "known_error": "In our tests on 28 metals, its plasma frequencies missed the measured ones by 13% in the median and were mostly too high, most of all in the magnets Fe and FeSn, at 1.7 and 2.6 times the measured."}, "notes": ["BoltzTraP2 interpolated the bands from 150 irreducible k-points. The sums over the Fermi surface are at 300 K, without spin–orbit coupling. The plasma frequency is Drude's, unscreened. All electrons are taken to have one mean free path λ, which isn't calculated. Correlations that make electrons heavier are left out."], "structure": {"cell": {"a": 5.95, "c": 10.991}, "sites": [["Ba", "2g", 0, 0, 0.3191], ["Ba", "2h", "1/3", "2/3", 0.1966], ["Sr", "1e", "2/3", "1/3", 0], ["Al", "2i", "2/3", "1/3", 0.319], ["Al", "3k", 0.4905, 0.5095, 0.5], ["Ge", "1a", 0, 0, 0]], "relaxed_in": "r²SCAN", "starting_structure": "a calculated one from the Open Quantum Materials Database"}, "values": {"plasma_frequency_eV": 2.18, "rms_fermi_velocity_1e5_m_per_s": 5.1, "resistivity_times_mean_free_path_1e-16_ohm_m2": 56.7, "lowest_plasma_frequency_eV": 1.75, "highest_plasma_frequency_eV": 2.37, "resistivity_times_mean_free_path_along_best_axis_1e-16_ohm_m2": 49.5, "resistivity_times_mean_free_path_along_worst_axis_1e-16_ohm_m2": 80.2}, "ground_state": {"method": "r²SCAN", "program": "dft", "energy_above_hull_meV_per_atom": 13, "magnetic_order": "none"}, "notes_on_the_results": {"notes": ["The plasma frequency is 2.37 eV in the ab plane and 1.75 along c, with a root mean square of 2.18. On their own k-mesh, these sums have 0.21 states per eV and atom at the Fermi level.", "The resistivity times λ is 49.5 × 10⁻¹⁶ Ω m² in the ab plane and 80.2 along c, with a harmonic mean of 56.7."]}, "run_times": {"this_property": ["r²SCAN single point with band energies (11 atoms, 196 k-points, bands at 30 k-points): 23 s on 4 vCPUs (AMD EPYC).", "r²SCAN single point with band energies, 4 runs (11 atoms, 196 k-points): from 12 s (bands at 64 k-points) to 26 s (bands at 320 k-points) on 16 vCPUs (AMD EPYC), summing to 74 s.", "BoltzTraP2, band interpolation and Boltzmann transport, 3 runs (11 atoms, 5 bands): from 3 s (30 irreducible k-points) to 5 s (150 irreducible k-points) on 4 vCPUs (AMD EPYC), summing to 12 s.", "Together these used 22 vCPU-minutes."]}}